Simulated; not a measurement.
{"formula": "BaV10O17", "space_group": "C2/c", "property": "a calculation that gave no result", "of": {"calculation": "the dielectric response"}, "method": {"name": "the dielectric response, for the crystal as relaxed in r²SCAN+U (U = 1 eV on V)", "program": "dft"}, "notes": ["Perturbation theory here doesn't take r²SCAN+U with spin. So this calculation moves atoms for the vibrations and the Born charges, and takes the electronic permittivity from HSE06, or failing that from PBEsol. It also repeats the whole in PBEsol, for comparison.", "The remaining notes are on the crystal's structure and ground state.", "In our tests on oxides, the gap in r²SCAN with a U missed measured ones by 0.5 eV on average, and was about as often too wide as too narrow.", "r²SCAN+U can choose the wrong magnetic order, or give one to a crystal that really has none."], "caution": "The crystal's structure or ground state is in some doubt; see the notes after the results.", "structure": {"cell": {"a": 18.831, "b": 5.963, "c": 14.054, "beta": 129.77}, "sites": [["Ba", "4e", 0, 0.1212, 0.25], ["V", "8f", 0.0889, 0.3694, 0.1026], ["V", "8f", 0.0919, 0.3692, 0.9148], ["V", "8f", 0.093, 0.1234, 0.5926], ["V", "8f", 0.2283, 0.3784, 0.8805], ["V", "8f", 0.233, 0.1256, 0.3922], ["O", "4e", 0, 0.6287, 0.25], ["O", "8f", 0.0347, 0.1346, 0.9619], ["O", "8f", 0.0404, 0.3886, 0.4633], ["O", "8f", 0.1289, 0.1176, 0.2121], ["O", "8f", 0.1427, 0.3709, 0.7192], ["O", "8f", 0.1741, 0.137, 0.9194], ["O", "8f", 0.1739, 0.3904, 0.4184], ["O", "8f", 0.1943, 0.3674, 0.1025], ["O", "8f", 0.2019, 0.1283, 0.6076]], "relaxed_in": "r²SCAN+U (U = 1 eV on V)", "starting_structure": "a calculated one from the Materials Project"}, "ground_state": {"method": "r²SCAN+U", "program": "dft", "energy_above_hull_meV_per_atom": 0, "magnetic_order": "ferrimagnetic", "kind_of_order_is_decided_in_this_method": false}, "notes_on_the_results": {"notes": ["It was stopped before it finished.", "The remaining notes are on the crystal's structure and ground state.", "The magnetic order is undecided, since the lowest states are too close to rank with confidence."]}, "run_times": {"this_calculation": ["r²SCAN+U single point with Berry-phase polarisation, 84 runs (56 atoms, 7×7×7 k-mesh, spin-polarised): 10 to 40 min each on 32 vCPUs (Intel Xeon), summing to 20 h.", "r²SCAN+U single point with Berry-phase polarisation (56 atoms, 7×7×7 k-mesh, spin-polarised): 5.5 min on 16 vCPUs (Intel Xeon).", "PBEsol+U single point, 4 runs (56 atoms, spin-polarised): from 26 s (24 k-points) to 3.9 min (80 k-points) on 16 vCPUs (Intel Xeon), summing to 6.1 min.", "r²SCAN+U finite-difference Γ-point phonons with their ground state (56 atoms, 48 k-points, spin-polarised): 4.2 h on 16 vCPUs (Intel Xeon).", "PBEsol+U search for the lowest filling of the orbitals (56 atoms, 5 k-points, spin-polarised, light settings): 4.0 min on 16 vCPUs (Intel Xeon).", "PBEsol+U relaxation (56 atoms, 30 k-points, spin-polarised, 6 steps): 36 s on 16 vCPUs (AMD EPYC).", "PBEsol+U single point with band energies, 2 runs (56 atoms, 81 k-points, spin-polarised): 43 s (bands at 22 k-points) and 2.3 min (bands at 89 k-points) on 16 vCPUs.", "Together these used 715 vCPU-hours."]}}